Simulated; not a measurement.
{"formula": "YMnS3", "space_group": "Pnma", "property": "Bader charges", "method": {"name": "r²SCAN, with Bader's analysis of the density", "program": "our DFT code", "known_error": "In our tests on over 100 crystals, our DFT code's and VASP's mean charges of an element differed by 0.01 e in the median, and by about 0.3 e at most, in perchlorates, where our DFT code's match a calculation with all the electrons."}, "notes": ["Sites are numbered by element in the order of the structure's list, and are given only where an element's atoms differ by 0.05 e or more.", "A Bader charge is not an oxidation state: in a salt it's usually smaller, and in an alloy it also counts how the atoms share the space.", "Our own script averages the atoms' charges, and gives any maximum of the density on a bond between two like atoms of a non-metal or metalloid to those atoms.", "Electrons between the atoms, as in an electride, count as an atom's unless the density has a maximum there.", "The remaining notes are on the crystal's structure and ground state.", "r²SCAN can give a metal moments that are too large, or that the real one lacks, and can choose the wrong order."], "caution": "The crystal's structure or ground state is in some doubt; see the notes after the results.", "values": {"mean_charges_e": {"Y": 2.05, "Mn": 1.33, "S": -1.13}, "charges_of_unlike_sites_e": {"S1": -1.09, "S2": -1.15}, "mean_basin_volumes_Å3": {"Y": 14.2, "Mn": 10.0, "S": 24.6}}, "structure": {"cell": {"a": 7.06, "b": 8.928, "c": 6.213}, "sites": [["Y", "4c", 0.1117, 0.25, 0.4582], ["Mn", "4a", 0, 0, 0], ["S", "4c", 0.4681, 0.25, 0.6303], ["S", "8d", 0.1735, 0.5576, 0.6848]], "relaxed_in": "r²SCAN", "starting_structure": "a calculated one from the Alexandria database"}, "ground_state": {"method": "r²SCAN", "program": "our DFT code", "energy_above_hull_meV_per_atom": 15, "magnetic_order": "ferromagnetic"}, "notes_on_the_results": {"notes": ["The remaining notes are on the crystal's structure and ground state.", "The gap depends on the magnetic order: on the k-points of the final runs in r²SCAN, an order with opposed spins at +9.5 meV per Mn has a gap of about 0.3 eV, where the given order has none.", "The ground state's bands, in r²SCAN, touch or overlap only slightly, and that functional can close a real gap."]}, "run_times": {"this_property": ["Our DFT code, r²SCAN single point with Bader charges (20 atoms, 256 k-points, spin-polarised): 49 s on 16 vCPUs (AMD EPYC)."]}}